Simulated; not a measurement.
{"formula": "MnFeF5·2H2O", "space_group": "Imma", "property": "lattice thermal conductivity", "of": {"temperature_K": 600}, "method": {"name": "the phonons' Boltzmann equation with three-phonon, four-phonon and isotope scattering but none by spins, and wave-like tunnelling between branches, on forces from r²SCAN+U", "program": "The DFT code, phono3py 4.13 and FourPhonon 1.3, with our own scripts for the force constants", "known_error": "In our tests near 300 K, some in PBEsol, crystals that were too anharmonic for this method or had imaginary modes came out at 0.3 to 4 times the measured value."}, "notes": ["The forces are those of the ferrimagnetic state that was calculated, at 0 K. Heat that the spins carry is left out, and so is their scattering of phonons. That scattering would lower the lattice's part, above all where the spins are disordered. In our test at 300 K, MnF₂, MnO and MnTe, and NiO and Fe₂O₃ with a U, came out at 0.7 to 1.4 times their measured conductivities, but Cr₂O₃ at 3.4 times.", "An element's sites are numbered in the order in which the structure lists them.", "Wavevectors q are in the reciprocal axes of the conventional cell. After ≡ comes the shortest equivalent one.", "The remaining notes are on the crystal's structure and ground state.", "In our tests on five chlorides and bromides, the gap in r²SCAN with a U was up to 1.5 eV too narrow. We have tested no fluoride, whose gap may be several eV too narrow.", "r²SCAN+U can choose the wrong magnetic order, or give one to a crystal that really has none."], "caution": "Some of these results are doubtful; see the notes after them.", "values": {"conductivity_W_per_m_K": null}, "structure": {"cell": {"a": 7.58, "b": 10.953, "c": 6.614}, "sites": [["Mn", "4a", 0, 0, 0], ["Fe", "4c", 0.25, 0.25, 0.25], ["O", "8h", 0, 0.0678, 0.6948], ["H", "16j", 0.1024, 0.0897, 0.6142], ["F", "4e", 0, 0.25, 0.3269], ["F", "16j", 0.2085, 0.1243, 0.0504]], "relaxed_in": "r²SCAN+U (U = 1.7 eV on Mn and 2.5 eV on Fe)", "starting_structure": "a measured one from the Crystallography Open Database"}, "ground_state": {"method": "r²SCAN+U", "program": "dft", "energy_above_hull_meV_per_atom": 0, "magnetic_order": "ferrimagnetic"}, "notes_on_the_results": {"notes": ["The conductivity isn't settled, since in displacements as large as thermal motion's at 600 K the cubic forces are 31.1% of the harmonic ones, and we trust force constants of the lattice at rest only up to 30%. The fitted force constants give no imaginary phonon.", "Its phonons' widths are on average 92.1% of their frequencies, counting none as over 100%, where we trust this perturbation theory only up to 8%. Without four-phonon scattering, whose calculated rates are unsure once they are so high, the mean width would be 10.5%. The solution itself came to 1.60 W/(m K), as a mean over directions. That and the figures below may be far off, and count as no values. In our tests, crystals that were too anharmonic mostly came out at 0.4 to 0.9 times their measured conductivities, but CuI at 4 times. The force constants were fitted to the forces in 54 randomly displaced supercells, with Born charges found by perturbation theory with PBEsol+U, on the crystal as relaxed in that, with a U of 3.5 eV on Fe and 3.9 eV on Mn.", "By direction, the solution came to 2.83 W/(m K) along a, 0.54 along b and 1.43 along c.", "The heat capacity is 3.20 MJ/(m³ K). In displacements as large as classical thermal motion's, the cubic forces are 31% of the harmonic ones. The strongest bonds set that figure, which says little of a loosely held atom. Over all the modes, most of which carry little heat, the phonons' widths are on average 92.1% of their frequencies, and would be 10.5% without four-phonon scattering. Four-phonon collisions make 69% of the scattering of those that carry the heat.", "Half of the heat is carried by phonons below 37 cm⁻¹, and nine tenths below 193, in a spectrum that reaches 3677 and whose widest gap runs from 1688 to 3582. Half is carried by free paths of over 2.8 nm, in modes that hold 0.10% of the heat capacity. Half is carried by phonons that are faster than 3.0 km/s, and half by those that live longer than 0.84 ps. These medians follow whichever modes still carry the heat, so more scattering can raise them. Those figures are of the mean over directions. In the worst one, half of the heat is carried by modes that hold 0.04% of the heat capacity, and the carriers' velocities have a median component that way of 2.7 km/s, and their lifetimes a median of 2.0 ps. In the best, those are 0.07%, 2.7 km/s and 0.38 ps.", "By frequency, in steps of 50 cm⁻¹ from zero, the shares of the heat are 70, 9, 5, 6, 3 and 3%, with 3% above 300. By branch, counted from the lowest at each wavevector, the first 6 carry 37, 33, 5, 1, 1 and 1%, and the other 72 together 22%.", "These are the 8 modes with the largest shares of the heat on this mesh of 210 wavevectors, each with its number of equivalent wavevectors, its frequency, speed and lifetime, and their joint share: branch 1 at q = (1/5, 0, 0), ×2, 27 cm⁻¹, 3.0 km/s, 4.5 ps, 16.2%; branch 2 at q = (0, 1/3, 1/7), ×4, 40 cm⁻¹, 3.0 km/s, 2.0 ps, 13.2%; branch 1 at q = (0, 1/3, 0), ×2, 31 cm⁻¹, 2.8 km/s, 2.4 ps, 8.7%; branch 2 at q = (0, 0, 1/7), ×2, 24 cm⁻¹, 3.2 km/s, 2.0 ps, 6.0%; branch 1 at q = (0, 0, 1/7), ×2, 22 cm⁻¹, 3.0 km/s, 1.9 ps, 5.0%; branch 2 at q = (0, 1/3, 0), ×2, 34 cm⁻¹, 3.3 km/s, 0.92 ps, 4.8%; branch 2 at q = (1/5, 1/3, 1/7), ×8, 47 cm⁻¹, 2.6 km/s, 0.31 ps, 2.7%; branch 3 at q = (0, 0, 1/7), ×2, 33 cm⁻¹, 4.4 km/s, 0.43 ps, 2.5%. The modes nearest Γ also stand for the longer waves that the mesh misses, so their shares, and those of the lowest frequencies, depend on the mesh. The four-phonon rates are sampled at random, so the lifetime and share of a mode that is scattered mostly that way can be far off.", "It would be 42% higher without four-phonon scattering, the same with one isotope of each element, and the same by relaxation times. Tunnelling between modes gives 96% of it, or 1.5 W/(m K), which is left out of the shares of the heat above. In grains of 100 nm, whose walls scatter every phonon, it is 1.60 W/(m K), or 100% as much. That includes 1.5 W/(m K) of tunnelling, which was calculated again with the walls' scattering added to the modes' widths. Of the heat in those grains, tunnelling aside, half is carried below 39 cm⁻¹ and nine tenths below 196, and the lowest three branches carry 74%. With tunnelling, the conductivity within such a grain is 2.83 W/(m K) along a, 0.54 along b and 1.42 along c. Tunnelling isn't calculated again for the mean values without four-phonon scattering and with one isotope of each element, but is held at 1.5 W/(m K).", "By the fitted force constants, the lowest optical mode at Γ is 75 cm⁻¹, moving the atoms mostly along b, with 78% of its kinetic energy on O and 12% on F; and the lowest mode of the waves that double the cell, at the zone-boundary point q = (0, 0, 1) ≡ (0, 1, 0), is 41 cm⁻¹, with 54% of its kinetic energy on F (54% on F2), 25% on Mn and 18% on O. A mode can be low because its atoms are heavy, so these shares needn't show which atom is held most loosely.", "At 600 K its phonons are strongly damped. Heat then also shifts their frequencies, which is left out, and can change the value by a third or more. The widths and the four-phonon share may be too high, and the conductivity too low, since the crystal has stiff bonds, with phonons up to 3677 cm⁻¹, and where such bonds swing, as in a molecular ion, this method can overstate four-phonon scattering. Hydrogen's zero-point motion is large, and its effect on the force constants is left out. In our test, r²SCAN gave LiH 1.5 times its measured conductivity, and NaH 3 times a pressed pellet's.", "A separate calculation of its harmonic spectrum, by frozen waves, found no imaginary mode at its own wavevectors.", "The remaining notes are on the crystal's structure and ground state.", "A non-collinear magnetic order, of which none was calculated, is likely to be lower."]}, "run_times": {"this_property": ["Drawing of randomly displaced supercells: 3 s on 4 vCPUs (AMD EPYC).", "r²SCAN+U single point, 58 runs (spin-polarised): from 15 s (78 atoms, 12 k-points) to 69 s (130 atoms, 12 k-points) on 16 vCPUs (AMD EPYC), summing to 33 min.", "PBEsol+U single point (26 atoms, 45 k-points, spin-polarised): 14 s on 4 vCPUs (AMD EPYC).", "PBEsol+U single point (26 atoms, 144 k-points, spin-polarised): 9 s on 16 vCPUs (AMD EPYC).", "PBEsol+U relaxation (26 atoms, 45 k-points, spin-polarised, 7 steps): 14 s on 16 vCPUs (AMD EPYC).", "PBEsol+U single point with band energies, 2 runs (26 atoms, 144 k-points, spin-polarised): 9 s (bands at 20 k-points) and 16 s (bands at 54 k-points) on 16 vCPUs (AMD EPYC).", "PBEsol+U DFPT permittivity and Born charges with their ground state (26 atoms, 96 k-points, further k-points of its own for the field's response, spin-polarised): 39 s on 16 vCPUs (AMD EPYC).", "phono3py and FourPhonon, phonon Boltzmann transport with three-phonon scattering and randomly sampled four-phonon processes, after a fit of force constants to given forces (26 atoms, 210 three-phonon q-points): 6.0 min on 16 vCPUs (AMD EPYC).", "Together these used 11 vCPU-hours."]}}